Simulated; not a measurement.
{"property": "core-level binding energies and their shifts (XPS)", "molecule": "PdCp(allyl)", "molecule_name": "(allyl)(cyclopentadienyl)palladium", "structure_from": "One conformer of a single free molecule, which r²SCAN+rVV10 in our DFT code relaxed from the learned potential OrbMol's. Some such vapours are largely dimers, and some of these compounds may never have been made.", "series": ["Core levels of compounds of Pd, as free molecules, changing the ligands"], "definition": "A binding energy is the energy that takes one electron out of that atom's core shell, with the other electrons relaxed and the nuclei held, as in the main line of an X-ray photoelectron spectrum (XPS). It counts from the vacuum level. A shift is this line less the other, so that a positive one is a higher binding energy. Its initial-state part is the change in the depth of the shell's Kohn–Sham level without a hole, and its final-state part is the rest, which is negative where the hole is better screened. Satellites, multiplets and vibrations are left out.", "method": "Plane-wave PAW DFT in VASP 6.6.1, in r²SCAN, HSE06, RPBE and PBEsol, all on that one structure, with a cutoff of 450 eV, real-space projectors, Gaussian smearing of 0.05 eV and a cube 16 Å wide, with the Coulomb kernel cut off. The PAW files are Pd, C and H. Each energy is the difference of two self-consistent total energies, with and without the hole (ΔSCF). The hole is spherical and has no spin, and the rest of the core is frozen. The runs have no spin. The electron leaves the molecule. With a hole the bands' fillings are held, with few or no empty bands, so VASP's warnings of too few bands and of their order are expected. The energy is minimised until a step gains under 3 meV, or for at most 40 steps (twice, if those still gain over 30), in PBEsol from the ground state's orbitals, and then in each other functional from the last one's. That aims at the state which grows out of the ground state, though where the hole pulls an empty level down, electrons can drift into it. Charges are Bader's, from critic2, and count the hole's own. They're only a rough guide to a shift, since a hole makes its atom's basin swell, and the border between two atoms of one element moves easily.", "scale": "The calculation gives only differences, so each functional is made to match one measured line of each element, which no shift depends on: Pd 3d5/2 at 335.08 eV from the Fermi level in palladium (as given by NIST Technical Note 1289), with HSE06 made to match r²SCAN on PdCp(allyl) gas instead; C 1s at 290.84 eV in CH4 gas (as given by Wang and Chong, 2025). ", "known_errors": "Our lab check was on free molecules. r²SCAN missed 90 measured shifts between two gases or two atoms of one by 0.14 eV on average, or 7% of their mean size (HSE06 by 0.16 eV, RPBE by 0.21 eV and PBEsol by 0.17 eV), and by 0.8 at most, and had the right sign in 86 of the 86 of 0.2 eV or more. That met our own marks. It didn't cover all of this molecule's elements. A transition metal's own line in a compound is less sure: r²SCAN missed 6 measured shifts of Ti, Cr, Fe and Co between gases by 0.45 eV on average, or 18% (HSE06 by 0.30 eV). The scale of Pd is set in a metallic crystal, and carries over to other materials less well. On such scales r²SCAN's binding energies of gases were off from measurements by -0.1 to +0.1 eV for Sn, -1.2 to -0.3 eV for Ti, -1.1 to -0.3 eV for Cr, +0.3 to +0.4 eV for Fe and +0.2 to +0.9 eV for Co (at most 0.3%), and no other element was tested. A distance between such a line and another element's has that error too, and shifts between like compounds should be surer. On the molecules by which we chose the PAW files, r²SCAN's shifts differed on average from those of all-electron PySCF, whose whole core relaxes, by 0.12 eV for Pd (in a shift of only 0.0; 2 molecules; 0.01 eV in the final-state part alone) and 0.05 eV for C (1%; 10 molecules; 0.03 eV in the final-state part alone). A line also depends on its structure: bonds 0.02 Å shorter moved one molecule's Hf 4f by 0.22 eV.", "lines": [{"line": "Pd 3d5/2", "atom": "Pd1", "which_is": "Pd bonded to 8 C", "atoms_like_it_with_itself": 1, "bond_lengths_ang": {"C": "2.06 to 2.42"}, "binding_energy_eV": {"r²SCAN": 343.26, "HSE06": 343.25, "RPBE": 343.0, "PBEsol": 343.03}, "in_r²SCAN": {"bader_charge_without_and_with_the_hole_e": [0.36, 0.55]}}, {"line": "C 1s", "atom": "C2", "which_is": "C bonded to H, 2 C and Pd", "atoms_like_it_with_itself": 5, "bond_lengths_ang": {"H": [1.08], "C": [1.4, 1.44], "Pd": [2.41]}, "binding_energy_eV": {"r²SCAN": 289.67, "HSE06": 289.71, "RPBE": 289.61, "PBEsol": 289.83}, "shifts": [{"from": "free CH4's C bonded to 4 H", "eV": {"r²SCAN": -1.17, "HSE06": -1.13, "RPBE": -1.23, "PBEsol": -1.01}, "initial-state_part_in_r²SCAN_eV": 0.62, "final-state_part_in_r²SCAN_eV": -1.79}], "in_r²SCAN": {"bader_charge_without_and_with_the_hole_e": [-0.11, -1.23], "range_of_the_like_atoms'_initial-state_shifts_from_this_one_eV": [-0.04, 0.24]}}, {"line": "C 1s", "atom": "C3", "which_is": "C bonded to 2 H, C and Pd", "atoms_like_it_with_itself": 2, "bond_lengths_ang": {"H": [1.08, 1.08], "C": [1.42], "Pd": [2.13]}, "binding_energy_eV": {"r²SCAN": 289.94, "HSE06": 290.0, "RPBE": 289.89, "PBEsol": 290.06}, "shifts": [{"from": "free CH4's C bonded to 4 H", "eV": {"r²SCAN": -0.9, "HSE06": -0.84, "RPBE": -0.95, "PBEsol": -0.78}, "initial-state_part_in_r²SCAN_eV": 0.96, "final-state_part_in_r²SCAN_eV": -1.86}], "in_r²SCAN": {"bader_charge_without_and_with_the_hole_e": [-0.07, -1.15]}}, {"line": "C 1s", "atom": "C4", "which_is": "C bonded to H, 2 C and Pd", "atoms_like_it_with_itself": 1, "bond_lengths_ang": {"H": [1.08], "C": [1.42, 1.42], "Pd": [2.06]}, "binding_energy_eV": {"r²SCAN": 290.73, "HSE06": 290.87, "RPBE": 290.62, "PBEsol": 290.8}, "shifts": [{"from": "free CH4's C bonded to 4 H", "eV": {"r²SCAN": -0.11, "HSE06": 0.03, "RPBE": -0.22, "PBEsol": -0.04}, "initial-state_part_in_r²SCAN_eV": 1.42, "final-state_part_in_r²SCAN_eV": -1.53}], "in_r²SCAN": {"bader_charge_without_and_with_the_hole_e": [-0.07, -1.2]}}], "agreement_of_the_functionals": {"shifts_whose_sign_they_agree_on": 2, "shifts_whose_sign_they_disagree_on": 0, "other_shifts_within_0.1_eV_of_zero_in_one_or_more": 1, "their_mean_span": "0.21 eV, or 29% of the shifts' mean size"}, "structure": {"about": "In Å. The atoms with lines are numbered.", "atoms": ["Pd1 0.00 0.00 0.00", "C2 0.27 -1.53 -1.84", "C3 -0.79 0.59 1.88", "C4 -1.62 0.99 0.80", "C 1.47 -1.75 0.10", "C 2.08 -0.71 -0.64", "C 1.30 -0.52 -1.81", "C 0.38 -2.29 -0.67", "H 1.81 -2.13 1.05", "H 2.96 -0.15 -0.36", "H 1.48 0.21 -2.58", "H -0.46 -1.66 -2.62", "H -0.25 -3.11 -0.38", "C -1.03 1.85 -0.16", "H -0.32 2.61 0.16", "H -1.56 2.05 -1.08", "H -2.58 0.52 0.63", "H -0.07 1.29 2.30", "H -1.13 -0.19 2.55"]}, "run_times": ["the ground state of a molecule in VASP, in PBEsol and then RPBE and then r²SCAN and then HSE06 (19 atoms): 258 s on 16 vCPUs (AMD EPYC).", "a core hole of a molecule in VASP, in PBEsol and then RPBE and then r²SCAN and then HSE06, 4 runs (19 atoms): 134 to 188 s each on 16 vCPUs (AMD EPYC, Intel Xeon)."]}